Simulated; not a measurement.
{"formula": "K2LiTaSe4", "space_group": "Fddd", "property": "electric field gradients and quadrupole couplings", "method": {"name": "r²SCAN+rVV10", "program": "dft", "known_error": "In our tests on 74 crystals, 83 quadrupole couplings of various elements lay typically 10% from the measured ones, and within 25% four times in five, though small ones can be far off."}, "notes": ["The gradients are for atoms at rest. Vzz is the tensor's principal value of largest size. A coupling is the size of eQVzz/h, for the isotope's tabulated quadrupole moment Q (Stone, IAEA, INDC(NDS)-0833, 2021).", "Spin–orbit coupling is left out, which can move the gradients at and beside Ta. In our tests it moved some heavy elements' by next to nothing, and Bi's in Bi₂Se₃ by over half.", "The remaining notes are on the crystal's structure and ground state.", "The gap in r²SCAN+rVV10 is typically 20 to 30% too narrow, by our tests."], "values": {"sites": {"K": {"Vzz_1e21_V_per_m2": 0.74, "asymmetry": 0.61, "isotope": "39K", "quadrupole_coupling_size_MHz": 1.08, "highest_NQR_line_MHz": 0.572}, "Li": {"Vzz_1e21_V_per_m2": -0.046, "asymmetry": 0.43, "Vzz_axis": "along a", "isotope": "7Li", "quadrupole_coupling_size_MHz": 0.045, "highest_NQR_line_MHz": 0.023}, "Ta": {"Vzz_1e21_V_per_m2": 5.53, "asymmetry": 0.04, "isotope": "181Ta", "quadrupole_coupling_size_MHz": 424, "highest_NQR_line_MHz": 90.8}, "Se": {"Vzz_1e21_V_per_m2": 2.66, "asymmetry": 0.63}}}, "structure": {"origin_choice": 2, "cell": {"a": 6.121, "b": 13.35, "c": 23.344}, "sites": [["K", "16g", 0.125, 0.125, 0.4447], ["Li", "8a", 0.125, 0.125, 0.125], ["Ta", "8b", 0.125, 0.125, 0.625], ["Se", "32h", 0.1031, 0.2709, 0.9332]], "relaxed_in": "r²SCAN+rVV10", "starting_structure": "a calculated one, made by putting other elements into a structure from the Materials Project or the Crystallography Open Database and relaxing it with the learned potential PET-OMat"}, "ground_state": {"method": "r²SCAN+rVV10", "program": "dft", "energy_above_hull_meV_per_atom": 0, "magnetic_order": "none"}, "run_times": {"this_property": ["r²SCAN+rVV10 single point with electric field gradients (16 atoms, 96 k-points): 7 s on 16 vCPUs (AMD EPYC)."]}}